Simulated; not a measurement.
{"formula": "Ba2MgCu3Sb4", "space_group": "P-4m2", "property": "relaxed structure and formation energy", "method": {"name": "r²SCAN+rVV10", "program": "dft"}, "notes": ["A learned potential took the relaxation's first steps, and DFT finished it. No distortion of lower symmetry was looked for, except any that an order of spins or orbitals brings, so the crystal may be unstable against one.", "The values with spin–orbit coupling rest on a further run, with no atom moved. All the others leave it out.", "The hull is built from a list of measured and predicted phases of these elements, in the same method. Most of those were relaxed by a learned potential and then loosely by DFT, which in a few left the potential's cell as it was.", "In our tests the cohesive energies of 22 transition metals missed by 0.4 eV per atom on average, and a compound carries its elements' errors in proportion.", "The states at the Fermi level are averaged over about 0.1 eV.", "A label such as Cu1 counts that element's sites, in the structure's order.", "The formation energy is relative to bcc Ba, hcp Mg, fcc Cu and rhombohedral Sb.", "Our list of phases has no other structure of this formula, so none was compared."], "structure": {"cell": {"a": 4.712, "c": 11.061}, "sites": [["Ba", "2g", 0, 0.5, 0.2565], ["Mg", "1a", 0, 0, 0], ["Cu", "1b", 0.5, 0.5, 0], ["Cu", "2g", 0, 0.5, 0.6198], ["Sb", "1c", 0.5, 0.5, 0.5], ["Sb", "1d", 0, 0, 0.5], ["Sb", "2g", 0, 0.5, 0.8597]], "relaxed_in": "r²SCAN+rVV10", "before_relaxation": {"source": "a calculated one from the Alexandria database", "space_group": "P-4m2", "cell": {"a": 4.761, "c": 11.247}, "sites": [["Ba", "2g", 0, 0.5, 0.2559], ["Mg", "1a", 0, 0, 0], ["Cu", "1b", 0.5, 0.5, 0], ["Cu", "2g", 0, 0.5, 0.6215], ["Sb", "1c", 0.5, 0.5, 0.5], ["Sb", "1d", 0, 0, 0.5], ["Sb", "2g", 0, 0.5, 0.8594]]}}, "values": {"formation_energy_eV_per_atom": -0.642, "energy_above_hull_meV_per_atom": 15, "cohesive_energy_eV_per_atom": 3.63, "band_gap_eV": 0.0, "states_at_fermi_level_per_eV_per_atom": 0.1, "unenhanced_sommerfeld_coefficient_mJ_per_K2_per_mol_of_atoms": 0.24, "density_g_per_cm3": 6.6, "volume_Å3_per_atom": 24.56, "magnetic_order": "none", "formation_energy_with_spin_orbit_eV_per_atom": -0.641, "band_gap_with_spin_orbit_eV": 0.0, "states_at_fermi_level_with_spin_orbit_per_eV_per_atom": 0.1, "dimensions_of_bonding": 3, "is_polar": false, "nearest_neighbours_Å": {"Cu–Sb": 2.65, "Mg–Sb": 2.82, "Ba–Sb": 3.57}, "neighbours": {"Ba": "8 Sb (4 at 3.57 and 4 at 3.58 Å), 6 Cu (4 at 3.60 and 2 at 3.69 Å) and 2 Mg at 3.69 Å", "Mg": "4 Sb at 2.82 Å, 4 Cu at 3.33 Å and 4 Ba at 3.69 Å", "Cu1": "4 Sb at 2.82 Å, 4 Mg at 3.33 Å and 4 Ba at 3.69 Å", "Cu2": "5 Sb (1 at 2.65 and 4 at 2.70 Å) and 4 Ba at 3.60 Å", "Sb1 and Sb2": "4 Cu at 2.70 Å, 4 Sb at 3.33 Å and 4 Ba at 3.58 Å", "Sb3": "3 Cu (1 at 2.65 and 2 at 2.82 Å), 2 Mg at 2.82 Å and 4 Ba at 3.57 Å"}, "lowest_mixture_of_other_formulas": [{"formula": "BaCu2Sb2", "space_group": "P4/nmm", "share_of_atoms": 0.75, "formation_energy_eV_per_atom": -0.557, "structure_is_from": "the Materials Project"}, {"formula": "BaMg2Sb2", "space_group": "P-3m1", "share_of_atoms": 0.25, "formation_energy_eV_per_atom": -0.958, "structure_is_from": "the Materials Project"}], "energy_above_that_mixture_meV_per_atom": 15}, "notes_on_the_results": {"notes": ["No lower state came from starting with parallel spins."], "on_the_method": {"known_error": "On compounds with a large volume per atom in our tests, it missed measured formation enthalpies by 0.06 eV per atom and volumes by 1.7% on average. Its competing phases and elements may have used any of our builds. Put on one zero, their energies agreed within 0.13 meV per atom in nine of ten, but about one magnetic run in fifty ended in another state."}}, "run_times": {"relaxation_and_ground_state": ["The learned potential PET-MAD, first guess at the structure, which DFT may not use (10 atoms): 15 s on 4 vCPUs (AMD EPYC).", "r²SCAN+rVV10 single point, 5 runs (10 atoms): from 18 s (36 k-points, spin-polarised) to 47 s (384 k-points) on 4 vCPUs, summing to 2.5 min.", "r²SCAN+rVV10 relaxation (10 atoms, 144 k-points, 5 steps): 14 s on 16 vCPUs (AMD EPYC).", "r²SCAN+rVV10 single point with band energies (10 atoms, 196 k-points, bands at 101 k-points): 18 s on 16 vCPUs (AMD EPYC).", "r²SCAN+rVV10 single point with density of states (10 atoms, 72 k-points, 576-point k-mesh for the density of states): 12 s on 16 vCPUs (AMD EPYC).", "r²SCAN+rVV10+SOC single point with density of states (10 atoms, 72 k-points, 576-point k-mesh for the density of states): 27 s on 16 vCPUs (AMD EPYC).", "Together these used 30 vCPU-minutes."]}}